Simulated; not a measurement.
{"formula": "Y3Ru2Ge7", "space_group": "Cmmm", "property": "plasma frequency and Fermi velocity", "method": {"name": "r²SCAN", "program": "The DFT code and BoltzTraP2 26.3.1", "known_error": "In our tests on 28 metals, its plasma frequencies missed the measured ones by 13% in the median and were mostly too high, most of all in the magnets Fe and FeSn, at 1.7 and 2.6 times the measured."}, "notes": ["BoltzTraP2 interpolated the bands from 1090 irreducible k-points. The sums over the Fermi surface are at 300 K, without spin–orbit coupling. The plasma frequency is Drude's, unscreened. All electrons are taken to have one mean free path λ, which isn't calculated. Correlations that make electrons heavier are left out."], "structure": {"cell": {"a": 4.333, "b": 25.327, "c": 4.259}, "sites": [["Y", "2a", 0, 0, 0], ["Y", "4j", 0, 0.3164, 0.5], ["Ru", "4i", 0, 0.1276, 0], ["Ge", "2c", 0.5, 0, 0.5], ["Ge", "4i", 0, 0.2221, 0], ["Ge", "4i", 0, 0.414, 0], ["Ge", "4j", 0, 0.0848, 0.5]], "relaxed_in": "r²SCAN", "starting_structure": "a calculated one from the Alexandria database"}, "values": {"plasma_frequency_eV": 3.55, "rms_fermi_velocity_1e5_m_per_s": 5.16, "resistivity_times_mean_free_path_1e-16_ohm_m2": 21.6, "lowest_plasma_frequency_eV": 2.08, "highest_plasma_frequency_eV": 4.37, "resistivity_times_mean_free_path_along_best_axis_1e-16_ohm_m2": 14.5, "resistivity_times_mean_free_path_along_worst_axis_1e-16_ohm_m2": 50.3}, "ground_state": {"method": "r²SCAN", "program": "dft", "energy_above_hull_meV_per_atom": 50, "magnetic_order": "none"}, "notes_on_the_results": {"notes": ["The plasma frequency is 4.37 eV along c, 3.79 along a and 2.08 along b, with a root mean square of 3.55. On their own k-mesh, these sums have 0.35 states per eV and atom at the Fermi level.", "The resistivity times λ is 14.5 × 10⁻¹⁶ Ω m² along c, 20.0 along a and 50.3 along b, with a harmonic mean of 21.6."]}, "run_times": {"this_property": ["r²SCAN single point with band energies, 7 runs (12 atoms, 243 k-points): from 14 s (bands at 176 k-points) to 35 s (bands at 1,090 k-points) on 16 vCPUs (AMD EPYC), summing to 2.9 min.", "BoltzTraP2, band interpolation and Boltzmann transport, 4 runs (12 atoms): from 4 s (5 bands, 75 irreducible k-points) to 11 s (6 bands, 1,090 irreducible k-points) on 4 vCPUs (AMD EPYC), summing to 24 s.", "Together these used 48 vCPU-minutes."]}}